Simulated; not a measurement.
{"formula": "Ca2LaNbO6", "space_group": "R3", "property": "point defect", "of": {"defect": "Co on Nb's site"}, "method": {"name": "r²SCAN supercell at one k-point, searched from several starting structures in PBEsol, corrected for its size, and set against HSE06's band edges", "program": "VASP 6.6.1, with our DFT code for the band edges and the permittivity, and pydefect 0.10.1 for the correction", "known_error": "Twenty-nine levels of Ti to Cu, nearly all in tetrahedral semiconductors, were 0.2 eV from measured ones on average, but both in gaps of over 3.5 eV were 0.8 too high; formation energies were 0.5 eV off for Schottky and Frenkel pairs, nearly all in halides, and a like calculation of neutral oxygen vacancies was 0.8 eV off."}, "notes": ["Only the nearest neighbours are listed, so longer bonds may be left out.", "The remaining notes are on the crystal's structure and ground state.", "The crystal lies 60 meV per atom above another structure of this formula, one built by analogy with a form of Ca₂NdNbO₆, in space group Pc.", "In a wide-gap oxide of Ti, V, Nb, Ta, Mo or W, the gap in r²SCAN is typically 0 to 15% below the measured edge of absorption, by our tests."], "caution": "Some of these results are doubtful; see the notes after them.", "values": {"stable_charges": null, "transition_levels": null}, "structure": {"cell": {"a": 5.771, "c": 14.967}, "sites": [["Ca", "3a", 0, 0, 0], ["Ca", "3a", 0, 0, 0.4956], ["La", "3a", 0, 0, 0.2241], ["Nb", "3a", 0, 0, 0.71], ["O", "9b", 0.0163, 0.3926, 0.4383], ["O", "9b", 0.066, 0.6712, 0.2839]], "relaxed_in": "r²SCAN", "starting_structure": "a calculated one from the Alexandria database"}, "ground_state": {"method": "r²SCAN", "program": "our DFT code", "energy_above_hull_meV_per_atom": 60, "magnetic_order": "none"}, "notes_on_the_results": {"notes": ["Charges from +4 to −4 were calculated, in a supercell of 60 atoms whose images lie 10.1 Å apart. There, at one mean-value k-point, away from Γ, VASP relaxed 50 defect structures with PBEsol, and then, with r²SCAN, the best at each charge that the defect held. A relaxation stops, often at its first step in the second functional, once it is predicted to gain under 4 meV more in the first or 8 meV in the second, and that gain is counted. One that runs out of steps may have up to 50 meV left. The size correction (after Kumagai and Oba) uses a static permittivity of 21.", "The band edges are HSE06's, by our DFT code, 5.3 eV apart. Aligned by the mean electrostatic potential, HSE06's valence-band top lies 0.71 eV below r²SCAN's, and its conduction-band bottom 0.42 eV above r²SCAN's, whose gap is 4.20 eV with the supercell's settings. Unless it is said below, a deep level stays put while those edges move, so its depth changes by that edge's shift.", "The defect's levels aren't settled, since at a charge of +4 the whole cell rearranged. Started from the same rearrangement, the perfect supercell gains nothing that matters in PBEsol, so the rearrangement is the defect's own, and reaches too far for this cell.", "The study goes on without counting those runs of the defect, so none of the numbers below is settled. That leaves no calculated state at a charge of +4, though one there may be stable. It may lie far lower, so any formation energy below may be far too high, and any charge beyond those that were calculated is a guess. As the Fermi level rises through the gap, the defect's charge goes from +3 to +2, then +1, then 0, then −1, then −2, then −3. (+3/+2) lies 0.66 eV above the valence-band top and 4.66 eV below the conduction-band bottom. (+2/+1) lies 0.82 eV above the valence-band top and 4.50 eV below the conduction-band bottom. (+1/0) lies 1.09 eV above the valence-band top and 4.23 eV below the conduction-band bottom. (0/−1) lies 1.64 eV above the valence-band top and 3.68 eV below the conduction-band bottom. (−1/−2) lies 2.54 eV above the valence-band top and 2.79 eV below the conduction-band bottom. (−2/−3) lies 3.42 eV above the valence-band top and 1.91 eV below the conduction-band bottom.", "At a charge of −2, it has 6 O at 1.97 to 2.04 Å, where Nb had 6 O at 1.95 to 2.09 Å. At a charge of −3, with three unpaired electrons and 90% of the atoms' spin on one Co, it has 6 O at 2.12 to 2.25 Å, where Nb had 6 O at 1.95 to 2.09 Å. At a charge of −1, with one unpaired electron and 91% of the atoms' spin on one Co, it has 6 O at 1.93 to 1.97 Å, where Nb had 6 O at 1.95 to 2.09 Å. At a charge of 0, with two unpaired electrons and 77% of the atoms' spin on one Co, it has 6 O at 1.85 to 1.96 Å, where Nb had 6 O at 1.95 to 2.09 Å. At a charge of +1, with three unpaired electrons and 59% of the atoms' spin on one Co, it has 6 O at 1.79 to 1.97 Å, where Nb had 6 O at 1.95 to 2.09 Å.", "Formation energy, not settled: 0.74 eV with the Fermi level in mid-gap (−0.69 eV at the valence-band top and −6.50 eV at the conduction-band bottom), under the conditions of growth that favour the defect most, with chemical potentials, counted from the elements at 0 K, of −1.86 eV for Co and −8.70 eV for Nb, in equilibrium with O₂ gas at 1000 K and 1 bar, solid CaO from the Materials Project, solid Ca₄Nb₂O₉ from the Materials Project and solid Ca₂Co₅O₁₀ (structure by analogy). Where the energy is below zero, the defect would form until it had moved the Fermi level. These energies put the crystal 56 meV per atom above its competing phases of other formulas, so it is taken as level with them, which narrows the chemical potentials' range or fixes them.", "At a charge of −1 the defect can capture an electron from the conduction-band bottom, which frees 2.79 eV. Its luminescence isn't settled, since its levels aren't, so these numbers are only for information. The atoms then move, by 1.3 amu^½ Å in mass-weighted distance, and give 0.74 eV to phonons, so the emission peaks at 2.05 eV. Of that relaxation, 0.38 eV is the correction for the cell's size, mostly for the ions' polarisation beyond it. The motion and its forces are only those within the cell. By the forces that set off that motion, the phonons' mean energy is 66 meV, and so the Huang–Rhys factor is 11. That makes the band 0.52 eV wide at half its height in the cold, and 0.56 eV at 300 K. The two states' parabolas cross 1.4 eV up, which is the classical barrier to capture without light. Any error in HSE06's gap passes into these energies.", "At a charge of −4 at least one starting structure didn't settle, or rearranged the whole cell, and is left out. Where Co has a partly filled d or f shell, its levels are less sure, since r²SCAN misplaces such a shell. The spin isn't settled, since with five unpaired electrons the charge of +3 lies only about 0.04 eV higher than with three; and with four unpaired electrons the charge of −2 lies only about 0.10 eV higher than with none.", "These further numbers aren't settled. A state at a charge of −4 isn't counted, since a carrier is too loosely held for this method to be trusted on its energy. A state at a charge of +4 isn't counted, since the whole cell rearranged. If they are counted, then by r²SCAN's own states, at +4, +3, +2, +1, 0, −1, −2, −3 and −4, (−3/−4) lies 0.15 eV below the conduction-band bottom, and the uncounted state at a charge of +4 misses being stable by 1.95 eV. A carrier in a wide orbital is counted from its band edge there, and moves with it from r²SCAN to HSE06. The energy of so spread an electron depends on the cell. At its one k-point, the perfect crystal's lowest empty level lies 0.00 eV above the conduction-band bottom. The energy of so spread a hole depends on the cell. At its one k-point, the perfect crystal's highest filled level lies 0.09 eV below the valence-band top."]}, "run_times": {"this_property": ["Our DFT code, r²SCAN single point (10 atoms, 4×4×4 k-mesh): 8 s on 4 vCPUs (AMD EPYC).", "Our DFT code, HSE06 single point with band energies (10 atoms, 50 k-points, bands at 6 k-points): 46 s on 16 vCPUs (AMD EPYC).", "Our DFT code, r²SCAN single point with band energies (10 atoms, 5×5×5 k-mesh, bands at 4 k-points): 9 s on 4 vCPUs (AMD EPYC).", "Our DFT code, r²SCAN DFPT Γ-point phonons, permittivity and Born charges with their ground state (10 atoms, 4×4×4 k-mesh, further k-points of its own for the field's response): 19 s on 16 vCPUs (AMD EPYC).", "pydefect, finite-size charge corrections, 59 runs: 2 to 4 s each on 4 vCPUs, summing to 2.1 min.", "Its runs, timed or not, include those on the perfect crystal, and any on an element, but not those behind its hull of competing phases."]}}